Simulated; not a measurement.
{"formula": "TiB", "space_group": "Pnma", "property": "thermal expansion", "method": {"name": "the quasi-harmonic approximation to first order (Grüneisen's relation), by finite displacements in r²SCAN", "program": "The DFT code for the forces and stresses, with our own scripts for the phonons and their sums", "known_error": "In our test of r²SCAN on 24 metals, mostly elements, the mean coefficient near 300 K was typically 10% from the measured one, and nine in ten were within 27%, while along an axis r²SCAN and PBEsol differed by up to 7 × 10⁻⁶/K in seven metals, and by 17 in a layered one."}, "notes": ["The phonons are frozen waves at one special wavevector, in a supercell of 32 atoms, with the crystal pulled and pushed by up to 0.8%.", "The modes and the stiffness are kept as at 0 K, so above 300 K a real crystal's coefficient usually rises further than these do.", "The full quasi-harmonic approximation, which lets the crystal soften as it swells and here, as a simplification, takes each frequency as a straight line in the strain, is no surer than the first order.", "In our test, a finer set of wavevectors typically moved the Grüneisen parameter of a group of modes by under 0.1, but by up to 0.4, and its mean frequency by up to 6%.", "The listed modes are at the volume of 0 K, and their Grüneisen parameters are for pressure from all sides. A single mode's is less sure than a group's, above all at a low frequency.", "In a metal the axes are much less sure than their mean.", "Left out are defects, melting and other changes of phase, and any anharmonicity beyond the modes' shift with strain.", "A mean coefficient is over the directions, and at one temperature unless a range is named. The bulk moduli are Reuss's bound. Those at 0 and 300 K are the static lattice's at those temperatures' volumes, so they have only the softening that comes from swelling. The modes are grouped by frequency, and their Grüneisen parameters are weighted by heat capacity. Those, the thermal pressures and any compliances are at the volume of 0 K with zero-point motion, and the mean coefficient is the thermal pressure over three times the modulus there.", "Wavevectors q are in the reciprocal axes of the conventional cell."], "structure": {"cell": {"a": 6.102, "b": 3.048, "c": 4.557}, "sites": [["Ti", "4c", 0.1776, 0.25, 0.1225], ["B", "4c", 0.0301, 0.25, 0.5995]], "relaxed_in": "r²SCAN", "starting_structure": "a measured one from the Crystallography Open Database"}, "values": {"mean_linear_expansion_at_300_K_1e-6_per_K": 6.0, "expansion_by_axis_at_300_K_1e-6_per_K": {"a": 5.5, "b": 5.5, "c": 6.9}, "thermal_pressure_by_axis_at_300_K_MPa_per_K": {"a": 3.6, "b": 3.8, "c": 3.9}, "compliances_at_0_K_per_TPa": {"S11": 2.55, "S22": 1.95, "S33": 2.53, "S12": -0.34, "S13": -0.6, "S23": -0.18}, "mean_linear_expansion_by_temperature_1e-6_per_K": {"100 K": 1.5, "200 K": 4.4, "300 K": 6.0, "400 K": 6.9, "500 K": 7.4, "700 K": 7.9, "1000 K": 8.3, "1300 K": 8.5}, "mean_linear_expansion_from_300_to_1000_K_1e-6_per_K": 7.6, "fully_quasi_harmonic_expansion_at_300_K_1e-6_per_K": 6.1, "electrons_part_of_expansion_1e-6_per_K": 0.1, "mean_gruneisen_parameter_at_300_K": 1.34, "mean_frequency_by_half_of_the_modes_cm-1": {"lower": 267, "upper": 585}, "gruneisen_parameter_by_half_of_the_modes": {"lower": 1.4, "upper": 1.3}, "part_of_mean_expansion_by_half_of_the_modes_1e-6_per_K": {"lower": 3.7, "upper": 2.2}, "thermal_pressure_at_300_K_MPa_per_K": 3.8, "zero_point_swelling_percent_of_volume": 0.74, "volume_at_300_K_Å3_per_atom": 10.7, "density_at_300_K_g_per_cm3": 4.55, "static_bulk_modulus_GPa": 214, "bulk_modulus_at_0_K_GPa": 209, "bulk_modulus_at_300_K_GPa": 207, "heat_capacity_at_constant_pressure_at_300_K_J_per_K_mol_atoms": 18.1, "specific_heat_at_300_K_J_per_g_K": 0.617, "electrons_part_of_heat_capacity_J_per_K_mol_atoms": 0.3, "calculated_wavevectors": [{"at": "q = (0, 1/4, 1/4)", "modes_as_cm-1_and_gruneisen_parameter": [[190, 1.2], [197, 1.19], [239, 1.52], [256, 1.36], [264, 1.45], [265, 1.25], [283, 1.21], [289, 1.33], [291, 1.34], [292, 1.69], [311, 1.47], [330, 1.51], [474, 1.58], [482, 1.53], [544, 1.2], [546, 1.01], [550, 1.28], [552, 1.34], [580, 1.27], [596, 1.22], [606, 1.37], [609, 1.41], [734, 1.14], [743, 1.13]]}]}, "measured": ["Measured: density 4.52 g/cm³.", "Measured: density 4.56 g/cm³ (orthorhombic, theoretical (X-ray) density).", "Measured: density 4.5 g/cm³.", "Measured: linear thermal expansion coefficient 8.6 10⁻⁶/K.", "Measured: volume 10.67 Å³/atom (diffraction)."], "ground_state": {"method": "r²SCAN", "program": "dft", "energy_above_hull_meV_per_atom": 0, "magnetic_order": "none"}, "notes_on_the_results": {"notes": ["The wavevectors were chosen by the learned potentials PET-OMAD and PET-MAD, which give 6.3 and 7.4 × 10⁻⁶/K for the mean coefficient at 300 K, on structures that the potentials relaxed and DFT didn't. In our tests such a set typically missed a denser one's mean coefficient by 1%, and one time in ten by 4%, and an axis by three times as much.", "No mode at these wavevectors has a negative Grüneisen parameter.", "In DFT the crystal has no imaginary mode at the wavevectors that were calculated for these numbers, near the volume that zero-point motion gives it. The electrons are smeared by 0.25 eV, which can hide an instability that comes from states near the Fermi level. The crystal is stable throughout the zone in the learned potentials PET-OMAD, PET-MAD and PET-OMat, on structures that the potentials relaxed and DFT didn't.", "A separate calculation of its harmonic spectrum, by frozen waves, found no imaginary mode at its own wavevectors."]}, "run_times": {"this_property": ["The learned potential PET-OMAD, relaxation, and quasi-harmonic phonons in supercells (8-atom unit cell): 93 s on 4 vCPUs (AMD EPYC).", "The learned potential PET-MAD, relaxation, and quasi-harmonic phonons in supercells (8-atom unit cell): 2.3 min on 4 vCPUs (AMD EPYC).", "The learned potential PET-OMat, relaxation, and quasi-harmonic phonons in supercells (8-atom unit cell): 90 s on 4 vCPUs (AMD EPYC).", "r²SCAN single point, 24 runs (8 atoms, 1,008 k-points): 10 to 22 s each on 4 vCPUs (AMD EPYC), summing to 7.4 min.", "r²SCAN single point, 36 runs (32 atoms, 90 k-points): 23 to 39 s each on 16 vCPUs (AMD EPYC), summing to 18 min.", "Together these used 5.7 vCPU-hours."]}}